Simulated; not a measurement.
{"formula": "La5NiTe2", "space_group": "Pbam", "property": "plasma frequency and Fermi velocity", "method": {"name": "r²SCAN+rVV10", "program": "The DFT code and BoltzTraP2 26.3.1", "known_error": "In our tests on 28 metals, its plasma frequencies missed the measured ones by 13% in the median and were mostly too high, most of all in the magnets Fe and FeSn, at 1.7 and 2.6 times the measured."}, "notes": ["BoltzTraP2 interpolated the bands from 1370 irreducible k-points. The sums over the Fermi surface are at 300 K, without spin–orbit coupling. The plasma frequency is Drude's, unscreened. All electrons are taken to have one mean free path λ, which isn't calculated. Correlations that make electrons heavier are left out.", "These are the figures of the magnetic order that is given, and can change much with that order."], "caution": "The crystal's structure or ground state is in some doubt; see the notes after the results.", "structure": {"cell": {"a": 8.155, "b": 12.764, "c": 4.653}, "sites": [["La", "2a", 0, 0, 0], ["La", "4g", 0.1138, 0.3084, 0], ["La", "4h", 0.2061, 0.5583, 0.5], ["Ni", "2c", 0, 0.5, 0], ["Te", "4h", 0.0957, 0.8221, 0.5]], "relaxed_in": "r²SCAN+rVV10", "starting_structure": "a calculated one from the Alexandria database"}, "values": {"plasma_frequency_eV": 1.77, "rms_fermi_velocity_1e5_m_per_s": 1.99, "resistivity_times_mean_free_path_1e-16_ohm_m2": 33.3, "lowest_plasma_frequency_eV": 1.46, "highest_plasma_frequency_eV": 2.19, "resistivity_times_mean_free_path_along_best_axis_1e-16_ohm_m2": 23.5, "resistivity_times_mean_free_path_along_worst_axis_1e-16_ohm_m2": 44.9, "spin_polarisation_of_current_percent": 18}, "ground_state": {"method": "r²SCAN+rVV10", "program": "dft", "energy_above_hull_meV_per_atom": 18, "magnetic_order": "ferromagnetic", "kind_of_order_is_decided_in_this_method": false}, "notes_on_the_results": {"notes": ["The plasma frequency is 2.19 eV along c, 1.57 along a and 1.46 along b, with a root mean square of 1.77.", "The resistivity times λ is 23.5 × 10⁻¹⁶ Ω m² along c, 39.7 along a and 44.9 along b, with a harmonic mean of 33.3.", "The mean plasma frequency is 1.36 eV for the majority spin and 1.14 eV for the minority spin, which add in squares. In these sums the two spins have 0.56 and 0.36 states per eV and atom, with root-mean-square velocities of 1.96 and 2.03 × 10⁵ m/s. With one relaxation time, the current's spin polarisation is 18%, in favour of the majority spin.", "The remaining notes are on the crystal's structure and ground state.", "The magnetic order is undecided, since the lowest states are too close to rank with confidence. DFT often gives a metal weak moments that the real one lacks, so this one's may not be real."]}, "run_times": {"this_property": ["r²SCAN+rVV10 single point with band energies, 12 runs (16 atoms, 180 k-points, spin-polarised): from 79 s (bands at 40 k-points) to 3.0 min (bands at 320 k-points) on 16 vCPUs (AMD EPYC), summing to 29 min.", "BoltzTraP2, band interpolation and Boltzmann transport, 5 runs (16 atoms): from 4 s (27 bands, 204 irreducible k-points) to 17 s (28 bands, 1,370 irreducible k-points) on 4 vCPUs (AMD EPYC), summing to 37 s.", "Together these used 7.7 vCPU-hours."]}}